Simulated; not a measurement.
{"material": "amorphous SiO₂/largely crystalline HfO₂ with an oxide layer of 50% Ba and 50% Nb", "family": "dipole layers between amorphous silica and largely crystalline hafnia", "design": {"dopant": "Ba", "codopant": "Nb", "share": 50}, "added_cations_1e14_per_cm2": {"Ba": 3.63, "Nb": 3.63}, "method": "Learned potentials made this structure. NEP89 quenched the two films, and PET-MAD relaxed them, and then, with every mass set to 25 u, melted the middle of the stack at 5000 K, held it at 3200 K for 4.5 ps, cooled it to 1400 K in 9 ps and then to 100 K, and relaxed it. r²SCAN at 500 eV (PAW, Γ point, dipole correction) then relaxed it for up to 12 steps, towards 0.12 eV/Å. Atoms tagged 0 stayed where the potentials put them, and those tagged 2 moved as one body. The undoped stacks' and crystalline oxides' values were calculated beforehand in the DFT code, with the same PAW files. A threshold shift is the vacuum step of a blank, which is the same stack with a layer of HfO₂, less this stack's.", "check_against_measurements": "This method missed its check: for six elements, differences between mean shifts were 0.32 V off, where 0.25 was allowed and predicting no change gives 0.44. That supports a large change's direction, and not its size. The other quantities are unchecked. No measured shift was compared for Ba. No measured shift was compared for Nb.", "limits": "There is no silicon channel, gate metal or fixed charge, and the layer was put at the interface by hand. The potentials have no explicit long-range electrostatics. PET-MAD's energies favour large dipoles more than r²SCAN's do, so it probably exaggerates differences between layers. The slab's free faces can set its gap. The melt's height is fixed by an assumed volume for each oxide, which the added thickness mostly repeats.", "note": "This is one small glass. Its step scatters from glass to glass by 0.6 to 1.2 V, depending on the layer, so only the mean of many is a prediction. A state's shares are as the DFT code divides it among the atoms, and another division would give other shares.", "zero_of_the_shifts": "The blank only adds HfO₂ to HfO₂, which should shift nothing, yet its vacuum step lies 0.26 ± 0.05 V from that of the stack with no layer, for an unknown cause. So the zero of these shifts is unsure by about that much, and those from the blank were mostly more negative than the measured ones.", "threshold_shift_of_all_cells_V": {"mean": -0.804, "standard_error": 0.074, "cells": 128, "mean_from_the_stack_with_no_layer": -0.539}, "r2SCAN": {"vacuum_step_hafnia_less_silica_eV": -0.956, "slab_gap_eV": 3.9, "highest_filled_state_shares": {"O": 0.95, "Si": 0.0, "Hf": 0.04, "Nb": 0.0, "Ba": 0.0}, "lowest_empty_state_shares": {"O": 0.32, "Si": 0.0, "Hf": 0.05, "Nb": 0.62, "Ba": 0.0}, "threshold_shift_V": -1.047, "largest_force_left_eV_per_angstrom": 0.105, "dopants": {"Ba": {"effective_coordination_number": 5.24, "oxygen_bond_angstrom": 2.732, "share_of_its_oxygens_on_Si": 0.76, "share_of_its_oxygens_on_Hf": 0.06}, "Nb": {"effective_coordination_number": 4.09, "oxygen_bond_angstrom": 1.891, "share_of_its_oxygens_on_Si": 0.24, "share_of_its_oxygens_on_Hf": 0.53}}, "Si_O_Si_bridges": 43, "oxygens_on_one_Si": 10, "O_O_bonds": 0}, "structure_from_the_learned_potentials": {"cell_angstrom": [10.5, 10.5, 31.0], "elements": "O O Si O Si Si Si O O O O Si O O O O O O O Si O Si O Si O Si Si O O Si O Si O O O O O Si O O Si O Si Si O O Si O O O O Si Si O O O Si O Si O O O O O O O O Si O Si Si O Hf O O Hf O Hf O O Hf O Hf O O O O O Hf Hf O O Hf O O O O Hf O O Hf O O O O O O O Hf Hf O O O O Hf O Hf O Hf Hf O O Hf Hf Hf O O Hf O O Hf O Hf O O O O Hf O Hf O O O O O Nb Ba O O O O Ba O O O Nb Nb O O O Ba O O Ba Nb O", "tags": "0111000110110110100101010110110110111100010001011111101100011000100111012211111112222121122112112121121111221221212222211222112122222111221121211111111111111111111111", "positions_angstrom": [[1.367, 3.552, 9.517], [1.888, 6.517, 11.914], [4.956, 4.221, 10.616], [3.996, 6.741, 13.432], [2.68, 0.043, 7.722], [1.785, 3.06, 8.02], [7.221, 2.867, 6.405], [6.669, 9.612, 20.143], [8.829, 10.18, 11.494], [1.906, 1.447, 7.953], [6.064, 9.852, 11.719], [5.101, 9.425, 15.629], [5.672, 4.278, 9.108], [9.333, 8.022, 13.821], [4.302, 5.639, 10.99], [3.459, 10.0, 9.068], [1.519, 1.123, 13.778], [0.466, 3.497, 7.095], [2.461, 7.602, 9.047], [1.213, 1.79, 15.226], [6.526, 1.433, 6.004], [2.886, 0.091, 17.172], [8.234, 2.994, 7.758], [7.325, 10.489, 10.886], [9.153, 5.465, 7.028], [3.542, 6.735, 11.924], [6.595, 2.356, 12.326], [6.089, 9.77, 7.238], [7.1, 1.581, 10.953], [4.904, 10.466, 12.705], [8.081, 5.749, 9.346], [10.08, 9.16, 11.148], [1.589, 3.936, 12.1], [5.876, 3.805, 6.618], [2.435, 1.353, 16.23], [9.343, 7.733, 10.902], [3.718, 3.133, 10.644], [2.106, 3.018, 10.864], [10.291, 7.312, 8.341], [7.688, 7.738, 7.816], [4.943, 3.433, 7.929], [8.189, 5.767, 14.882], [8.811, 6.591, 8.148], [9.366, 3.856, 6.875], [3.839, 0.305, 6.574], [3.782, 8.161, 11.172], [5.399, 0.698, 6.97], [1.664, 1.488, 11.175], [10.464, 5.657, 13.473], [10.191, 5.292, 10.891], [5.791, 8.0, 15.986], [0.777, 5.337, 12.091], [8.824, 6.174, 10.826], [5.242, 8.067, 9.028], [6.003, 3.811, 11.797], [1.518, 3.416, 15.318], [3.756, 8.474, 9.599], [8.5, 3.417, 5.486], [6.584, 8.789, 8.405], [3.322, 10.353, 12.374], [10.223, 1.514, 15.662], [1.533, 9.385, 7.425], [3.312, 3.668, 7.718], [7.314, 9.8, 9.454], [5.233, 1.542, 12.85], [0.505, 9.265, 9.818], [5.182, 1.82, 8.161], [8.953, 6.48, 13.674], [8.081, 6.041, 12.267], [1.806, 0.402, 12.365], [1.046, 8.33, 8.604], [0.721, 9.657, 12.271], [8.397, 9.64, 23.98], [4.899, 0.575, 25.507], [5.079, 8.635, 18.559], [1.388, 0.115, 20.083], [1.228, 9.372, 21.782], [4.877, 5.404, 20.01], [8.53, 9.408, 21.828], [5.057, 1.558, 21.297], [10.122, 2.684, 21.334], [10.145, 5.508, 23.698], [1.393, 4.388, 23.984], [3.147, 0.252, 23.695], [3.146, 5.499, 23.689], [3.114, 6.506, 19.795], [10.147, 0.257, 23.687], [1.531, 4.619, 17.972], [1.491, 5.26, 20.065], [6.647, 6.975, 25.08], [1.395, 0.574, 25.508], [8.504, 5.986, 18.05], [4.729, 10.454, 19.958], [1.392, 3.016, 25.458], [3.287, 4.023, 19.873], [8.386, 4.113, 21.86], [4.892, 3.017, 25.462], [8.407, 5.371, 20.147], [3.145, 2.973, 23.502], [7.978, 8.611, 17.718], [6.596, 2.858, 21.403], [8.394, 5.827, 25.514], [5.287, 5.854, 17.954], [1.328, 1.608, 21.625], [1.388, 6.774, 21.615], [3.06, 9.282, 20.033], [10.146, 8.23, 23.501], [6.646, 8.229, 23.497], [6.629, 8.058, 21.43], [10.147, 6.978, 25.086], [4.896, 5.826, 25.503], [4.948, 6.799, 21.525], [10.147, 2.981, 23.5], [8.447, 6.839, 21.572], [3.147, 6.972, 25.077], [3.146, 8.225, 23.493], [10.148, 1.724, 25.082], [6.648, 0.256, 23.69], [6.647, 1.722, 25.085], [3.161, 2.672, 21.372], [8.237, 1.603, 21.401], [8.398, 0.574, 25.508], [1.396, 9.639, 23.979], [3.147, 1.722, 25.086], [10.206, 7.934, 21.417], [4.46, 3.148, 17.0], [8.396, 8.269, 25.454], [3.153, 7.864, 21.39], [4.896, 8.267, 25.451], [8.398, 3.016, 25.456], [4.896, 4.384, 23.983], [6.647, 5.504, 23.692], [8.397, 4.391, 23.986], [4.917, 4.108, 21.84], [4.861, 9.316, 21.844], [7.158, 2.744, 16.502], [1.398, 8.268, 25.452], [4.898, 9.638, 23.979], [6.688, 4.194, 19.874], [8.424, 0.071, 20.125], [1.398, 5.826, 25.509], [6.755, 6.824, 19.776], [6.641, 2.977, 23.505], [10.062, 4.095, 19.886], [0.17, 7.544, 16.767], [6.213, 7.484, 17.877], [5.709, 5.275, 14.676], [1.431, 4.097, 21.756], [3.204, 5.519, 15.867], [10.303, 6.611, 19.71], [5.138, 9.583, 14.03], [8.47, 0.058, 14.532], [6.02, 0.21, 16.118], [6.618, 1.361, 18.969], [9.923, 9.093, 19.643], [2.744, 4.042, 16.712], [5.877, 1.798, 17.296], [10.125, 1.213, 19.779], [4.239, 0.558, 17.948], [3.029, 1.268, 19.939], [1.718, 7.611, 14.677], [7.654, 2.368, 13.48], [3.509, 9.464, 16.098], [9.413, 4.036, 16.365], [9.534, 7.612, 18.118], [1.628, 10.191, 18.044]]}, "structure_after_r2SCAN": {"cell_angstrom": [10.5, 10.5, 31.0], "elements": "O O Si O Si Si Si O O O O Si O O O O O O O Si O Si O Si O Si Si O O Si O Si O O O O O Si O O Si O Si Si O O Si O O O O Si Si O O O Si O Si O O O O O O O O Si O Si Si O Hf O O Hf O Hf O O Hf O Hf O O O O O Hf Hf O O Hf O O O O Hf O O Hf O O O O O O O Hf Hf O O O O Hf O Hf O Hf Hf O O Hf Hf Hf O O Hf O O Hf O Hf O O O O Hf O Hf O O O O O Nb Ba O O O O Ba O O O Nb Nb O O O Ba O O Ba Nb O", "tags": "0111000110110110100101010110110110111100010001011111101100011000100111012211111112222121122112112121121111221221212222211222112122222111221121211111111111111111111111", "positions_angstrom": [[1.367, 3.552, 9.517], [1.806, 6.448, 11.826], [4.935, 4.16, 10.614], [3.849, 6.68, 13.416], [2.68, 0.043, 7.722], [1.785, 3.06, 8.02], [7.221, 2.867, 6.405], [6.466, 9.029, 20.051], [8.91, 10.082, 11.513], [1.906, 1.447, 7.953], [6.195, 9.754, 11.775], [4.956, 9.103, 15.567], [5.672, 4.278, 9.108], [9.282, 7.967, 13.804], [4.279, 5.567, 11.028], [3.459, 10.0, 9.068], [1.858, 0.888, 13.807], [0.466, 3.497, 7.095], [2.461, 7.602, 9.047], [1.246, 1.496, 15.174], [6.526, 1.433, 6.004], [2.803, -0.2, 17.183], [8.234, 2.994, 7.758], [7.419, 10.421, 10.922], [9.153, 5.465, 7.028], [3.448, 6.679, 11.894], [6.693, 2.339, 12.399], [6.089, 9.77, 7.238], [7.236, 1.516, 11.075], [4.991, 10.372, 12.701], [8.081, 5.749, 9.346], [10.169, 9.078, 11.189], [1.578, 3.883, 12.114], [5.876, 3.805, 6.618], [2.357, 1.174, 16.371], [9.466, 7.636, 10.934], [3.701, 3.066, 10.632], [2.083, 2.97, 10.868], [10.291, 7.312, 8.341], [7.688, 7.738, 7.816], [4.943, 3.433, 7.929], [8.068, 5.73, 14.816], [8.811, 6.591, 8.148], [9.366, 3.856, 6.875], [3.839, 0.305, 6.574], [3.765, 8.097, 11.159], [5.399, 0.698, 6.97], [1.625, 1.45, 11.201], [10.389, 5.578, 13.449], [10.124, 5.153, 10.889], [5.472, 7.602, 15.892], [0.721, 5.258, 12.072], [8.826, 6.126, 10.821], [5.242, 8.067, 9.028], [5.97, 3.705, 11.786], [1.449, 3.118, 15.261], [3.756, 8.474, 9.599], [8.5, 3.417, 5.486], [6.584, 8.789, 8.405], [3.494, 10.413, 12.105], [10.249, 1.083, 15.424], [1.533, 9.385, 7.425], [3.312, 3.668, 7.718], [7.314, 9.8, 9.454], [5.456, 1.398, 13.017], [0.505, 9.265, 9.818], [5.182, 1.82, 8.161], [8.883, 6.435, 13.647], [8.022, 6.032, 12.225], [1.938, 0.305, 12.313], [1.046, 8.33, 8.604], [0.857, 9.556, 12.256], [8.2, 9.024, 23.909], [4.702, -0.041, 25.436], [4.768, 8.114, 18.508], [1.19, -0.444, 20.039], [0.992, 8.786, 21.709], [4.676, 4.805, 19.936], [8.31, 8.794, 21.759], [4.858, 0.962, 21.279], [9.932, 2.093, 21.281], [9.948, 4.891, 23.627], [1.196, 3.772, 23.913], [2.95, -0.364, 23.624], [2.948, 4.883, 23.618], [2.925, 5.927, 19.751], [9.95, -0.359, 23.616], [1.52, 4.214, 17.886], [1.291, 4.692, 20.009], [6.45, 6.359, 25.009], [1.198, -0.042, 25.437], [8.434, 5.279, 17.948], [4.512, 9.864, 19.968], [1.195, 2.4, 25.387], [3.109, 3.431, 19.801], [8.187, 3.51, 21.763], [4.695, 2.401, 25.391], [8.232, 4.762, 20.045], [2.948, 2.357, 23.431], [7.712, 7.934, 17.569], [6.42, 2.247, 21.308], [8.197, 5.211, 25.443], [5.053, 5.35, 17.9], [1.136, 1.016, 21.573], [1.189, 6.184, 21.55], [2.834, 8.707, 20.005], [9.948, 7.614, 23.43], [6.449, 7.612, 23.426], [6.478, 7.462, 21.337], [9.95, 6.361, 25.015], [4.699, 5.21, 25.432], [4.799, 6.206, 21.415], [9.95, 2.365, 23.429], [8.251, 6.216, 21.494], [2.95, 6.356, 25.006], [2.949, 7.609, 23.422], [9.951, 1.108, 25.011], [6.451, -0.36, 23.619], [6.45, 1.106, 25.014], [2.974, 2.1, 21.32], [8.07, 1.0, 21.434], [8.2, -0.042, 25.437], [1.199, 9.023, 23.908], [2.95, 1.106, 25.015], [9.993, 7.351, 21.333], [4.527, 2.694, 17.041], [8.199, 7.653, 25.382], [2.968, 7.254, 21.327], [4.698, 7.651, 25.38], [8.201, 2.4, 25.384], [4.699, 3.768, 23.912], [6.45, 4.887, 23.621], [8.2, 3.775, 23.914], [4.736, 3.508, 21.763], [4.67, 8.701, 21.774], [7.309, 1.996, 16.551], [1.201, 7.651, 25.381], [4.7, 9.022, 23.908], [6.483, 3.634, 19.792], [8.206, -0.471, 20.09], [1.201, 5.21, 25.438], [6.642, 6.31, 19.62], [6.444, 2.361, 23.433], [9.919, 3.515, 19.838], [-0.017, 6.984, 16.731], [5.921, 7.003, 17.805], [5.614, 5.153, 14.412], [1.264, 3.504, 21.697], [3.24, 5.019, 15.766], [10.113, 6.039, 19.65], [5.027, 9.397, 13.978], [8.289, -0.195, 14.603], [5.951, -0.247, 16.173], [6.585, 0.899, 19.097], [9.647, 8.494, 19.534], [2.753, 3.591, 16.689], [5.874, 1.352, 17.381], [9.92, 0.63, 19.746], [4.181, 0.137, 17.974], [2.838, 0.685, 19.912], [1.717, 7.275, 14.894], [7.722, 2.604, 13.556], [3.362, 9.258, 15.994], [9.221, 3.658, 15.848], [9.292, 6.98, 18.034], [1.531, 9.779, 17.965]]}, "run_times": ["melt and quench of 2 cells with the learned potential PET-MAD, 64 runs (166 atoms): 2,887 to 5,037 s each on 4 vCPUs (AMD EPYC, Intel Xeon).", "r²SCAN relaxation, 128 runs (166 atoms): 111 to 1,310 s each on 16 vCPUs (AMD EPYC, Intel Xeon).", "HSE06 single point, 4 runs (166 atoms): 377 to 458 s each on 16 vCPUs (AMD EPYC)."]}